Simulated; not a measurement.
{"formula": "LaMnCoGe2", "space_group": "I-4m2", "property": "surface energy and work function", "of": {"face": "(1 0 3)", "terminations": ["half a plane of Mn, with Ge at 0.34 Å beneath it as cut", "half a plane of Mn, with Co at 1.35 Å beneath it as cut"]}, "method": {"name": "r²SCAN on a slab", "program": "dft", "known_error": "In our r²SCAN tests on four faces of Fe and Ni, work functions were 0.25 to 1.0 eV too low, and Fe's mean surface energy matched measurement; other magnets' are untested."}, "notes": ["The slab was started in the crystal's magnetic order, and no other was tried at the face.", "The surface stress is rough: in our test on one face of a metal, it went from 0.8 to 1.9 N/m with the mesh and the thickness.", "The moments are sizes, for each element's outermost atoms, however deep those lie. Each is within a sphere whose radius is about 0.4 of its atom's shortest bond, so a change in that bond at the face changes the value by that alone.", "The cut leaves half of one plane on each side, and a face that ends in a whole plane can have very different values.", "The cut breaks 11.7 La–Ge (3.23 Å), 8.8 La–Co (3.37 Å), 8.8 La–Mn (3.37 Å), 5.9 Mn–Co (2.95 Å), 5.9 Mn–Ge (2.47 Å), 2.9 Co–Ge (2.47 Å) and 2.9 Ge–Ge (2.66 Å) bonds per nm², for the two new faces together.", "The slab's two sides differ, so its energy and stress are their means, and any pair of numbers is in the order of the terminations.", "The slab is bare and stoichiometric. A learned potential (PET-OMat) chose its cut and starting positions, from which r²SCAN relaxed it, with its middle held. A reconstruction may have been missed, and no other thickness was tried.", "The remaining notes are on the crystal's structure and ground state.", "r²SCAN puts the magnetic metals Cr, Fe and Co too low in energy beside many of their compounds, so one that has been made can seem unstable, most of all where that element is among its competing phases.", "r²SCAN can give a metal moments that are too large, or that the real one lacks, and can choose the wrong order."], "caution": "Some of these results are doubtful; see the notes after them.", "values": {"mean_surface_energy_J_per_m2": 1.24, "work_function_eV": [3.67, 3.51], "mean_tensile_surface_stress_averaged_over_directions_N_per_m": 1.1, "outer_atoms_move_out_from_slab_middle_A": [{"Mn": -0.19}, {"Mn": -0.32}], "moment_within_spheres_of_topmost_atoms_μB": [{"Mn": 3.86, "Co": 1.25}, {"Mn": 4.2, "Co": 1.57}], "their_moment_within_spheres_in_the_crystal_μB": [{"Mn": 3.54, "Co": 1.47}, {"Mn": 3.54, "Co": 1.47}]}, "structure": {"cell": {"a": 4.168, "c": 10.612}, "sites": [["La", "2a", 0, 0, 0], ["Mn", "2c", 0, 0.5, 0.25], ["Co", "2d", 0, 0.5, 0.75], ["Ge", "4e", 0, 0, 0.3745]], "relaxed_in": "r²SCAN", "starting_structure": "a calculated one from the Open Quantum Materials Database", "slab": {"atoms": 80, "thickness_A": 10.8, "surface_cell": {"a": 8.34, "b": 16.4, "gamma": 90.0}}}, "ground_state": {"method": "r²SCAN", "program": "dft", "energy_above_hull_meV_per_atom": 15, "magnetic_order": "antiferromagnetic"}, "notes_on_the_results": {"notes": ["Relaxing forms new Mn–Mn bonds of 2.50 Å.", "It moves Mn atoms by up to 2.8 Å, so the values are of a face that has rearranged, and may no longer end as it was cut.", "Another cut of this face gives 1.11 J/m², as the mean of its two sides."]}, "run_times": {"this_property": ["The learned potential PET-OMat, first guess at the structure, which DFT may not use (10 atoms): 10 s on 4 vCPUs (AMD EPYC).", "The learned potential PET-OMat, screening and relaxations of candidate slabs, 3 runs (at most 96 atoms): from 30 s (1 face) to 2.9 min (13 faces) on 16 vCPUs, summing to 4.4 min.", "r²SCAN relaxation in a fixed cell, 5 runs (spin-polarised, cell with vacuum): from 29 s (10 atoms, 81 k-points, 4 steps) to 5.7 min (30 atoms, 36 k-points, 5 steps) on 16 vCPUs, summing to 15 min.", "r²SCAN relaxation in a fixed cell (80 atoms, 15 k-points, spin-polarised, cell with vacuum, 6 steps): 31 min on 32 vCPUs (Intel Xeon).", "r²SCAN single point, 10 runs (spin-polarised): from 28 s (10 atoms, 169 k-points, cell with vacuum) to 8.4 min (40 atoms, 52 k-points, cell with vacuum) on 16 vCPUs, summing to 23 min.", "r²SCAN single point (80 atoms, 28 k-points, spin-polarised, cell with vacuum): 26 min on 32 vCPUs (Intel Xeon).", "Together these used 42 vCPU-hours.", "These runs were for 6 cuts of its faces together."]}}